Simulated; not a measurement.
{"formula": "V3InC2", "space_group": "P6_3/mmc", "property": "magnetic moments under pressure", "method": {"name": "r²SCAN, from cells of slightly less and more volume with the shape and atoms relaxed, at 0 K", "program": "dft", "known_error": "In our tests of r²SCAN on three strongly magnetic metals, the net moment's fall with pressure was within 12% of the measured one in two of them, but three times too small in YFe₂, and in 29 crystals whose d ln m/d ln V was 1 or more, another meta-GGA found no magnetic order in half, and typically differed by a factor of two in the rest."}, "caution": "The crystal's structure or ground state is in some doubt; see the notes after the results.", "structure": {"cell": {"a": 2.977, "c": 18.398}, "sites": [["V", "2a", 0, 0, 0], ["V", "4f", "1/3", "2/3", 0.1218], ["In", "2b", 0, 0, 0.25], ["C", "4f", "1/3", "2/3", 0.5669]], "relaxed_in": "r²SCAN", "starting_structure": "a calculated one from the Open Quantum Materials Database"}, "values": {"log_moment_slope_with_log_volume": 18.6, "hydrostatic_bulk_modulus_GPa": 180}, "ground_state": {"method": "r²SCAN", "program": "dft", "energy_above_hull_meV_per_atom": 17, "magnetic_order": "antiferromagnetic", "kind_of_order_is_decided_in_this_method": false}, "notes_on_the_results": {"notes": ["With 2% less and more volume (steps of 0.02 in ln V), and the shape and atoms relaxed, in the same magnetic order, the pressure changes by +3.79 and −3.40 GPa, which is a bulk modulus of 180 GPa. Each 1% of volume changes a by 0.33% and c by 0.34%.", "The integral of the spin density's size, which is 0.16 μB per atom, changes by −41.17% when squeezed and by +33.36% when stretched, so d ln m/d ln V is 18.63.", "The remaining notes are on the crystal's structure and ground state.", "The magnetic order is undecided, since the lowest states are too close to rank with confidence. DFT often gives a metal weak moments that the real one lacks, so this one's may not be real."]}, "run_times": {"this_property": ["r²SCAN relaxation in a fixed cell, 7 runs (24 atoms, 308 k-points, spin-polarised): from 29 s (1 step) to 1.9 min (4 steps) on 16 vCPUs, summing to 6.6 min."]}}